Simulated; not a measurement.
{"formula": "Ca3PtGa3", "space_group": "C2/m", "property": "Bader charges", "method": {"name": "r²SCAN, with Bader's analysis of the density", "program": "our DFT code", "known_error": "In our tests on over 100 crystals, our DFT code's and VASP's mean charges of an element differed by 0.01 e in the median, and by about 0.3 e at most, in perchlorates, where our DFT code's match a calculation with all the electrons."}, "notes": ["Sites are numbered by element in the order of the structure's list, and are given only where an element's atoms differ by 0.05 e or more.", "A Bader charge is not an oxidation state: in a salt it's usually smaller, and in an alloy it also counts how the atoms share the space.", "Our own script averages the atoms' charges, and gives any maximum of the density on a bond between two like atoms of a non-metal or metalloid to those atoms.", "Electrons between the atoms, as in an electride, count as an atom's unless the density has a maximum there.", "The values leave out spin–orbit coupling."], "values": {"mean_charges_e": {"Ca": 1.36, "Pt": -1.69, "Ga": -0.8}, "charges_of_unlike_sites_e": {"Ca1": 1.39, "Ca2": 1.34, "Ca3": 1.36, "Ga1": 0.0, "Ga2": -1.36, "Ga3": -1.05}, "mean_basin_volumes_Å3": {"Ca": 15.3, "Pt": 30.6, "Ga": 29.8}}, "structure": {"cell": {"a": 10.92, "b": 4.355, "c": 14.763, "beta": 109.1}, "sites": [["Ca", "4i", 0.0203, 0, 0.384], ["Ca", "4i", 0.1096, 0, 0.9239], ["Ca", "4i", 0.2451, 0, 0.2333], ["Pt", "4i", 0.2635, 0, 0.6127], ["Ga", "4i", 0.3366, 0, 0.4602], ["Ga", "4i", 0.4001, 0, 0.9231], ["Ga", "4i", 0.4582, 0, 0.7665]], "relaxed_in": "r²SCAN", "starting_structure": "a calculated one from the Alexandria database"}, "ground_state": {"method": "r²SCAN", "program": "our DFT code", "energy_above_hull_meV_per_atom": 34, "magnetic_order": "none"}, "run_times": {"this_property": ["Our DFT code, r²SCAN single point with Bader charges (14 atoms, 288 k-points): 24 s on 16 vCPUs (AMD EPYC)."]}}